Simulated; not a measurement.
{"formula": "BaHf(BO3)2", "space_group": "R-3c", "property": "point defect", "of": {"defect": "F on O's site"}, "method": {"name": "HSE06 supercell at one k-point, with the atoms held where r²SCAN left them after a search in PBEsol, and corrected for its size", "program": "VASP 6.6.1, with our DFT code for the band gap and the permittivities, and pydefect 0.10.1 for the correction", "known_error": "Twenty donors' levels were 0.13 eV from measured ones on average, but the eight deeper than 0.1 eV were 0.3 off and the worst 1.2."}, "notes": ["A charge more negative than −1 would be unusual for this defect, and isn't counted. Its last electrons may be trapped on the host's atoms beside it.", "Only the nearest neighbours are listed, so longer bonds may be left out.", "The remaining notes are on the crystal's structure and ground state.", "The gap in r²SCAN is typically 20 to 30% too narrow, by our tests."], "caution": "Some of these results are doubtful; see the notes after them.", "structure": {"cell": {"a": 5.155, "c": 33.952}, "sites": [["Ba", "6a", 0, 0, 0.25], ["Hf", "6b", 0, 0, 0], ["B", "12c", 0, 0, 0.1312], ["O", "36f", 0.0334, 0.4593, 0.2971]], "relaxed_in": "r²SCAN", "starting_structure": "a measured one from the Crystallography Open Database"}, "values": {"host_band_gap_eV": 6.59, "stable_charges": [1, -1], "further_charges_may_be_stable": true, "transition_levels": [{"charges": "+1/-1", "above_valence_band_eV": 4.89, "below_conduction_band_eV": 1.7}]}, "ground_state": {"method": "r²SCAN", "program": "our DFT code", "energy_above_hull_meV_per_atom": 0, "magnetic_order": "none"}, "notes_on_the_results": {"notes": ["Charges from +1 to −3 were calculated, in a supercell of 80 atoms whose images lie 10.3 Å apart. There, at one mean-value k-point, away from Γ, VASP relaxed 19 defect structures with PBEsol, and then, with r²SCAN, the best at each charge that the defect held. A relaxation stops, often at its first step in the second functional, once it is predicted to gain under 4 meV more in the first or 8 meV in the second, and that gain is counted. One that runs out of steps may have up to 50 meV left. The size correction (after Kumagai and Oba) uses a static permittivity of 11.3 to 12.9 by axis. Of two sites it is on the one that is lowest at a charge of +1, by 0.01 eV in PBEsol. Its other charges were started only there, and on another site its levels may differ.", "VASP then ran HSE06 on five of the defect's structures and on the perfect cell, with the atoms held. Those are the states that were stable in r²SCAN or might become so, and the hybrid hasn't tested any other charge. The valence-band top is the perfect cell's highest level, moved by r²SCAN's step from its k-point to the true top, and the gap of 6.6 eV is HSE06's by our DFT code. These values leave out spin–orbit coupling, which narrows the ground state's gap by 0.02 eV.", "The study in r²SCAN has these doubts. At a charge of −3, but for the move of the conduction-band bottom to HSE06's, electrons are bound hardly more deeply than in the perfect crystal, if at all, and may lie on the host. So that charge isn't counted. Whether a charge more negative than −1 is stable isn't known, since that turns on an energy that this method can't give. The hybrid ran only on its structures, so a level beside a charge of −3 isn't settled here either.", "As the Fermi level rises through the gap, the defect's charge seems to go from +1 to −1, then −3. (+1/−1) lies 4.89 eV above the valence-band top and 1.70 eV below the conduction-band bottom. It takes more than one electron at once (negative U), and there the charge 0 lies 0.48 eV higher. (−1/−3) isn't settled, and came out 6.09 eV above the valence-band top and 0.50 eV below the conduction-band bottom. It takes more than one electron at once, but there the charge −2 lies 0.08 eV higher, so near that a negative U isn't shown.", "Counting from the valence-band top, the study from r²SCAN's energies, in the same gap, has (+1/−1) at 4.77 eV; (−1/−3) at 6.01 eV. Not all of that study's levels are settled.", "At a charge of +1, it has 1 B at 1.46 Å, where O had 1 B at 1.37 Å and 1 Hf at 2.07 Å (of which 1 Hf is now 2.30 Å away). At a charge of −1, it has 1 Hf at 2.13 Å, 2 B at 2.41 to 2.58 Å, 2 O at 2.55 Å and 2 Ba at 2.66 to 2.84 Å, where O had 1 B at 1.37 Å, 1 Hf at 2.07 Å and 1 Ba at 2.79 Å, and lies 1.2 Å off the site. At a charge of −3, it has 1 Hf at 2.04 Å, 1 B at 2.65 Å and 1 Ba at 2.68 Å, where O had 1 B at 1.37 Å, 1 Hf at 2.07 Å and 1 Ba at 2.79 Å, and lies 0.7 Å off the site, and one B atom has moved 0.8 Å away from the defect's site.", "HSE06 often makes so wide a gap too narrow, by a few tenths of an eV or, in the widest, by over 2 eV, so levels may lie further from one edge or both than is given, and one just inside the true gap may be missed.", "The remaining notes are on the crystal's structure and ground state.", "The crystal's relaxation began in space group R3c with 20 atoms in the primitive cell, and ended within 0.03 Å of the higher symmetry of space group R-3c."]}, "run_times": {"this_property": ["Our DFT code, r²SCAN single point, 2 runs (20 atoms): 16 s (49 k-points) and 29 s (196 k-points) on 4 vCPUs (Intel Xeon).", "Our DFT code, HSE06 single point with band energies (20 atoms, 25 k-points, bands at 1 k-point): 49 s on 16 vCPUs (AMD EPYC).", "Our DFT code, r²SCAN single point with band energies (20 atoms, 100 k-points, bands at 4 k-points): 16 s on 4 vCPUs (AMD EPYC).", "Our DFT code, r²SCAN DFPT Γ-point phonons, permittivity and Born charges with their ground state (20 atoms, 49 k-points, further k-points of its own for the field's response): 3.3 min on 4 vCPUs (Intel Xeon 6975P-C).", "pydefect, finite-size charge corrections, 26 runs: 2 to 3 s each on 4 vCPUs, summing to 58 s.", "Its runs, timed or not, include those on the perfect crystal, and the semilocal search for the defect's structures."]}}